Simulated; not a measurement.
{"formula": "Mg3Pd2Ga3", "space_group": "Cmcm", "property": "relaxed structure and formation energy", "method": {"name": "r²SCAN", "program": "dft", "known_error": "On alloys and other crystals with few anions or none in our tests, it missed measured formation enthalpies by 0.05 eV per atom and volumes by 1.5% on average. Its competing phases and elements may have used any of our builds. Put on one zero, their energies agreed within 0.13 meV per atom in nine of ten, but about one magnetic run in fifty ended in another state."}, "notes": ["The hull is built from a list of measured and predicted phases of these elements, in the same method. Most of those were relaxed by a learned potential and then loosely by DFT, which in a few left the potential's cell as it was.", "In our tests the cohesive energies of 22 transition metals missed by 0.4 eV per atom on average, and a compound carries its elements' errors in proportion.", "The states at the Fermi level are averaged over about 0.1 eV.", "A label such as Mg1 counts that element's sites, in the structure's order.", "The formation energy is relative to hcp Mg, fcc Pd (ferromagnetic in r²SCAN, unlike the real metal; the moments lower that metal by about 10 meV per Pd atom) and α-Ga.", "Our list of phases has no other structure of this formula, so none was compared."], "structure": {"cell": {"a": 4.231, "b": 9.791, "c": 13.723}, "sites": [["Mg", "4c", 0, 0.1541, 0.25], ["Mg", "8f", 0, 0.425, 0.1104], ["Pd", "8f", 0, 0.2875, 0.6065], ["Ga", "4c", 0, 0.8685, 0.25], ["Ga", "8f", 0, 0.1203, 0.0384]], "relaxed_in": "r²SCAN", "before_relaxation": {"source": "a calculated one from the Alexandria database", "space_group": "Cmcm", "cell": {"a": 3.907, "b": 9.834, "c": 15.216}, "sites": [["Mg", "4c", 0, 0.156, 0.25], ["Mg", "8f", 0, 0.4392, 0.1161], ["Pd", "8f", 0, 0.2765, 0.6168], ["Ga", "4c", 0, 0.8778, 0.25], ["Ga", "8f", 0, 0.1316, 0.0285]]}}, "values": {"formation_energy_eV_per_atom": -0.467, "energy_above_hull_meV_per_atom": 31, "cohesive_energy_eV_per_atom": 3.2, "band_gap_eV": 0.0, "states_at_fermi_level_per_eV_per_atom": 0.32, "unenhanced_sommerfeld_coefficient_mJ_per_K2_per_mol_of_atoms": 0.76, "density_g_per_cm3": 5.78, "volume_Å3_per_atom": 17.76, "magnetic_order": "none", "dimensions_of_bonding": 3, "is_polar": false, "nearest_neighbours_Å": {"Pd–Ga": 2.48, "Mg–Ga": 2.8, "Mg–Pd": 2.82}, "neighbours": {"Mg1": "5 Ga (1 at 2.80, 2 at 2.92 and 2 at 2.98 Å), 4 Pd at 2.95 Å and 2 Mg at 3.27 Å", "Mg2": "4 Pd (1 at 2.82, 2 at 2.97 and 1 at 3.27 Å), 7 Ga at 2.91 to 3.14 Å and 2 Mg at 3.27 and 3.37 Å", "Pd": "4 Ga (2 at 2.48, 1 at 2.49 and 1 at 2.58 Å) and 6 Mg at 2.82 to 3.27 Å", "Ga1": "2 Pd at 2.49 Å (104° apart) and 7 Mg (1 at 2.80, 4 at 2.91 and 2 at 2.98 Å)", "Ga2": "3 Pd (2 at 2.48 and 1 at 2.58 Å), 1 Ga at 2.58 Å and 6 Mg at 2.92 to 3.14 Å"}, "shortest_distances_of_other_pairs_Å": {"Pd–Pd": 3.68}, "lowest_mixture_of_other_formulas": [{"formula": "Mg2Pd2Ga3", "space_group": "C2/m", "share_of_atoms": 0.438, "formation_energy_eV_per_atom": -0.54, "structure_is_from": "Alexandria"}, {"formula": "Mg2PdGa", "space_group": "P6_3/mmc", "share_of_atoms": 0.375, "formation_energy_eV_per_atom": -0.504, "structure_is_from": "OQMD"}, {"formula": "Mg2PdGa3", "space_group": "P6_3/mmc", "share_of_atoms": 0.188, "formation_energy_eV_per_atom": -0.386, "structure_is_from": "Alexandria"}], "energy_above_that_mixture_meV_per_atom": 31}, "notes_on_the_results": {"notes": ["DFT reaches this structure both by itself and after a learned potential has taken the relaxation's first steps. No distortion of lower symmetry was looked for, except any that an order of spins or orbitals brings, so the crystal may be unstable against one.", "No moments survive from a start with parallel spins."]}, "run_times": {"relaxation_and_ground_state": ["The learned potential PET-MAD, first guess at the structure, which DFT may not use (16 atoms): 11 s on 4 vCPUs (Intel Xeon).", "r²SCAN single point, 3 runs (16 atoms): from 26 s (40 k-points, spin-polarised) to 32 s (120 k-points, light settings) on 4 vCPUs (Intel Xeon), summing to 86 s.", "r²SCAN single point, 2 runs (16 atoms): 7 s (120 k-points, spin-polarised, light settings) and 19 s (324 k-points) on 16 vCPUs.", "r²SCAN relaxation, 5 runs (16 atoms): from 5 s (54 k-points, 2 steps) to 39 s (180 k-points, 6 steps) on 16 vCPUs, summing to 90 s.", "r²SCAN single point with band energies (16 atoms, 160 k-points, bands at 147 k-points): 12 s on 16 vCPUs (AMD EPYC).", "Together these used 41 vCPU-minutes."]}}